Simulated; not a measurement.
{"formula": "Ca8In3", "space_group": "P-1", "property": "surface energy and work function", "of": {"face": "(1 0 0)", "termination": "Ca, with Ca at 0.44 Å and Ca2In2 at 0.55 Å beneath it as cut"}, "method": {"name": "r²SCAN on a slab", "program": "our DFT code", "known_error": "In our r²SCAN tests on four faces of Fe and Ni, work functions were 0.25 to 1.0 eV too low, and Fe's mean surface energy matched measurement; other magnets' are untested."}, "notes": ["The slab was started in the crystal's magnetic order, and no other was tried at the face.", "The surface stress is rough: in our test on one face of a metal, it went from 0.8 to 1.9 N/m with the mesh and the thickness.", "The cut breaks 17.0 Ca–Ca (3.57 to 4.08 Å) and 13.6 Ca–In (3.18 to 3.68 Å) bonds per nm², for the two new faces together.", "The slab is bare and stoichiometric. A learned potential (PET-OMat) chose its cut and starting positions, from which r²SCAN relaxed it. A reconstruction may have been missed, and no other thickness was tried."], "caution": "The crystal's structure or ground state is in some doubt; see the notes after the results.", "structure": {"cell": {"a": 9.583, "b": 9.661, "c": 9.727, "alpha": 69.79, "beta": 79.03, "gamma": 60.31}, "sites": [["Ca", "2i", 0.0208, 0.0994, 0.6479], ["Ca", "2i", 0.0454, 0.6219, 0.1103], ["Ca", "2i", 0.1215, 0.652, 0.7004], ["Ca", "2i", 0.2964, 0.0018, 0.1115], ["Ca", "2i", 0.3309, 0.2023, 0.3504], ["Ca", "2i", 0.3329, 0.2083, 0.7039], ["Ca", "2i", 0.3477, 0.731, 0.893], ["Ca", "2i", 0.4004, 0.5615, 0.3287], ["In", "1a", 0, 0, 0], ["In", "1g", 0, 0.5, 0.5], ["In", "2i", 0.3365, 0.34, 0.9736], ["In", "2i", 0.336, 0.8376, 0.5]], "relaxed_in": "r²SCAN", "starting_structure": "a calculated one from the Materials Project", "slab": {"atoms": 44, "thickness_A": 16.6, "surface_cell": {"a": 9.66, "b": 9.73, "gamma": 69.8}}}, "values": {"surface_energy_J_per_m2": 0.67, "work_function_eV": 3.13, "tensile_surface_stress_averaged_over_directions_N_per_m": 0.3, "outer_atoms_move_out_from_slab_middle_A": {"Ca": -0.2}}, "ground_state": {"method": "r²SCAN", "program": "our DFT code", "energy_above_hull_meV_per_atom": 0, "magnetic_order": "ferromagnetic", "kind_of_order_is_decided_in_this_method": false}, "notes_on_the_results": {"notes": ["Another cut of this face gives 0.64 J/m², as the mean of its two sides.", "The remaining notes are on the crystal's structure and ground state.", "An estimate puts this formula's other structure higher. It rests on a stored DFT result in VASP's r²SCAN, shifted by a fit to the scale of our DFT code's r²SCAN. Only the shift depends on a structure that a learned potential relaxed.", "The magnetic order is undecided, since a rougher run with opposed spins, which are slight within the atomic spheres, ended near or below parallel spins and wasn't followed up. DFT often gives a metal weak moments that the real one lacks, so this one's may not be real."]}, "run_times": {"this_property": ["The learned potential PET-OMat, first guess at the structure, which DFT may not use (22 atoms): 7 s on 4 vCPUs (Intel Xeon).", "The learned potential PET-OMat, screening and relaxations of candidate slabs, 3 runs (at most 96 atoms): from 77 s (1 face) to 8.2 min (13 faces) on 16 vCPUs (AMD EPYC), summing to 12 min.", "Our DFT code, r²SCAN relaxation in a fixed cell, 6 runs (spin-polarised, cell with vacuum): from 5.4 min (44 atoms, 16 k-points, 5 steps) to 18 min (88 atoms, 8 k-points, 6 steps) on 16 vCPUs (AMD EPYC), summing to 64 min.", "Our DFT code, r²SCAN relaxation in a fixed cell (88 atoms, 8 k-points, spin-polarised, cell with vacuum, 7 steps): 23 min on 32 vCPUs (AMD EPYC).", "Our DFT code, r²SCAN single point, 11 runs (spin-polarised): from 5.5 min (44 atoms, 36 k-points, cell with vacuum) to 19 min (88 atoms, 18 k-points, cell with vacuum) on 16 vCPUs (AMD EPYC), summing to 1.7 h.", "Our DFT code, r²SCAN single point (88 atoms, 18 k-points, spin-polarised, cell with vacuum): 24 min on 32 vCPUs (AMD EPYC).", "Together these used 73 vCPU-hours.", "These runs were for 7 cuts of its faces together."]}}